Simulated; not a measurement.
{"formula": "Sc2S3", "space_group": "C2/m", "property": "orbital make-up of the electronic states", "method": {"name": "r²SCAN, with Löwdin's projections of the states", "program": "our DFT code", "known_error": "In our tests on 61 crystals, our DFT code and VASP agreed within 0.05 eV on a centre and 1 point on a share nine times in ten, but another choice of orbitals often changes a share by 10 to 60% of itself, and typically moves a centre by 0.1 eV, or by 0.3 for an early metal's d and 0.7 for a metal's p."}, "notes": ["Our DFT code projects the states on free atoms' orbitals, made orthogonal by Löwdin's method, and our own script averages over energy, so counts and shares are approximate.", "A shell's centre is the mean energy of the middle 80% of its filled states, over all its element's atoms, and its marks are the means around their 10% and 90% points. Its count includes its share of the bonds, so a formally empty shell has one too.", "Energies are from the valence-band top, and states are counted down to −17 eV. A shell may have gaps between its marks, so its centre is a mean and needn't be a level. Weight in a distant band can pull a mark far out, and the centre too.", "The shares of the highest filled and the lowest empty state are means over any states that are degenerate with them. Those within 0.3 eV can differ, since a flatter band nearby can outweigh that state.", "The rest of the states lies in shells that aren't named, such as most elements' outer s, or in no orbital, as between the atoms. Most metals' empty p shells aren't projected on, so their neighbours' counts and shares take in part of that weight.", "The d shell of Sc is wide enough to take in part of the neighbours' states, so its weight in the filled states can be too high.", "The remaining notes are on the crystal's structure and ground state.", "The gap in r²SCAN is typically 20 to 30% too narrow, by our tests."], "values": {"filled_shells": {"Sc 3d": {"electrons_per_atom": 1.6, "centre_eV": null, "lower_mark_eV": null, "upper_mark_eV": -1.2}, "S 3p": {"electrons_per_atom": 4.8, "centre_eV": -2.22, "lower_mark_eV": -3.7, "upper_mark_eV": -0.9}}, "shares_within_0.3_eV_of_the_valence_band_top_percent": {"S 3p": 94, "Sc 3d": 5, "the rest": 2}, "shares_within_0.3_eV_of_the_conduction_band_bottom_percent": {"Sc 3d": 89, "S 3p": 6, "the rest": 5}, "shares_of_the_highest_filled_state_percent": {"S 3p": 98, "Sc 3d": 1, "the rest": 1}, "shares_of_the_lowest_empty_state_percent": {"Sc 3d": 91, "S 3p": 3, "the rest": 6}}, "structure": {"cell": {"a": 6.404, "b": 11.076, "c": 6.37, "beta": 109.55}, "sites": [["Sc", "2a", 0, 0, 0], ["Sc", "2d", 0, 0.5, 0.5], ["Sc", "4g", 0, 0.3328, 0], ["S", "4i", 0.2622, 0, 0.7556], ["S", "8j", 0.2487, 0.338, 0.7595]], "relaxed_in": "r²SCAN", "starting_structure": "a calculated one from the Materials Project"}, "ground_state": {"method": "r²SCAN", "program": "our DFT code", "energy_above_hull_meV_per_atom": 0, "magnetic_order": "none"}, "notes_on_the_results": {"notes": ["Part of Sc 3d lies far down, among the s bands, which pull its lower mark down to −9.2 eV, and can pull its centre too, which comes out at −2.78 eV, so neither is given as a value."]}, "run_times": {"this_property": ["Our DFT code, r²SCAN single point with density of states (10 atoms, 100 k-points, 1,089-point k-mesh for the density of states): 18 s on 16 vCPUs (AMD EPYC)."]}}